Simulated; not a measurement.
{"material": "amorphous SiO₂/largely crystalline HfO₂ with an oxide layer of 75% Nb and 25% Ta", "family": "dipole layers between amorphous silica and largely crystalline hafnia", "design": {"dopant": "Ta", "codopant": "Nb", "share": 75}, "added_cations_1e14_per_cm2": {"Nb": 5.44, "Ta": 1.81}, "method": "Learned potentials made this structure. NEP89 quenched the two films, and PET-MAD relaxed them, and then, with every mass set to 25 u, melted the middle of the stack at 5000 K, held it at 3200 K for 4.5 ps, cooled it to 1400 K in 9 ps and then to 100 K, and relaxed it. r²SCAN at 500 eV (PAW, Γ point, dipole correction) then relaxed it for up to 12 steps, towards 0.12 eV/Å. Atoms tagged 0 stayed where the potentials put them, and those tagged 2 moved as one body. The undoped stacks' and crystalline oxides' values were calculated beforehand in the DFT code, with the same PAW files. A threshold shift is the vacuum step of a blank, which is the same stack with a layer of HfO₂, less this stack's.", "check_against_measurements": "This method missed its check: for six elements, differences between mean shifts were 0.32 V off, where 0.25 was allowed and predicting no change gives 0.44. That supports a large change's direction, and not its size. The other quantities are unchecked. No measured shift was compared for Nb.", "limits": "There is no silicon channel, gate metal or fixed charge, and the layer was put at the interface by hand. The potentials have no explicit long-range electrostatics. PET-MAD's energies favour large dipoles more than r²SCAN's do, so it probably exaggerates differences between layers. The slab's free faces can set its gap. The melt's height is fixed by an assumed volume for each oxide, which the added thickness mostly repeats.", "note": "This is one small glass. Its step scatters from glass to glass by 0.6 to 1.2 V, depending on the layer, so only the mean of many is a prediction. A state's shares are as the DFT code divides it among the atoms, and another division would give other shares.", "zero_of_the_shifts": "The blank only adds HfO₂ to HfO₂, which should shift nothing, yet its vacuum step lies 0.26 ± 0.05 V from that of the stack with no layer, for an unknown cause. So the zero of these shifts is unsure by about that much, and those from the blank were mostly more negative than the measured ones.", "threshold_shift_of_all_cells_V": {"mean": -0.292, "standard_error": 0.065, "cells": 128, "mean_from_the_stack_with_no_layer": -0.027}, "r2SCAN": {"vacuum_step_hafnia_less_silica_eV": -1.681, "slab_gap_eV": 3.601, "highest_filled_state_shares": {"O": 0.95, "Si": 0.0, "Hf": 0.02, "Ta": 0.01, "Nb": 0.02}, "lowest_empty_state_shares": {"O": 0.33, "Si": 0.01, "Hf": 0.01, "Ta": 0.02, "Nb": 0.63}, "threshold_shift_V": 0.913, "largest_force_left_eV_per_angstrom": 0.103, "dopants": {"Nb": {"effective_coordination_number": 4.81, "oxygen_bond_angstrom": 1.934, "share_of_its_oxygens_on_Si": 0.28, "share_of_its_oxygens_on_Hf": 0.32}, "Ta": {"effective_coordination_number": 5.79, "oxygen_bond_angstrom": 1.988, "share_of_its_oxygens_on_Si": 0.09, "share_of_its_oxygens_on_Hf": 0.36}}, "Si_O_Si_bridges": 44, "oxygens_on_one_Si": 8, "O_O_bonds": 0}, "structure_from_the_learned_potentials": {"cell_angstrom": [10.5, 10.5, 30.0], "elements": "O Si Si O O Si Si O O Si O O O O O O Si Si O O O O O Si O O O O O Si O O Si Si Si O O O O O Si O Si O O Si O Si O O O O O O Si Si Si O Si O Si O O O O O Si Si Si O O O O O Hf O O O O O Hf O Hf O Hf O O O O Hf O O O O O Hf O Hf Hf O Hf O O Hf Hf O O O O Hf O O Hf O O Hf Hf O Hf Hf O Hf Hf O O O Hf O O O O Hf O Hf O O Hf Hf O O O O O O Ta O Nb O O Nb O Nb O O Nb O O O Nb O O O O Ta O O O Nb O O O O", "tags": "1000100101101101111100110000111110100111001011001001100111001011001001112222122121212212112222211222212112121122122112121111112121122112221111111111111111111111111111111111", "positions_angstrom": [[3.639, 1.685, 9.462], [0.858, 0.258, 6.692], [0.683, 7.931, 6.344], [0.767, 7.976, 7.975], [0.671, 5.687, 9.53], [5.648, 7.048, 6.599], [1.409, 3.101, 6.758], [0.81, 7.528, 12.503], [6.904, 7.275, 5.547], [4.898, 1.342, 10.388], [5.852, 9.973, 19.11], [8.52, 2.298, 8.22], [5.02, 2.367, 11.624], [2.243, 9.925, 15.194], [2.857, 6.079, 8.064], [8.703, 8.156, 13.283], [2.164, 7.799, 11.599], [6.028, 9.268, 11.112], [5.895, 8.424, 13.985], [1.954, 8.686, 10.228], [10.346, 3.455, 6.499], [1.143, 9.414, 5.81], [1.326, 10.297, 12.517], [0.503, 0.549, 11.305], [4.306, 6.373, 5.943], [8.108, 4.556, 6.998], [7.948, 8.412, 7.631], [8.141, 2.042, 5.747], [7.109, 9.808, 12.199], [7.364, 2.454, 9.377], [9.316, 6.407, 11.42], [4.521, 6.291, 13.906], [4.783, 7.666, 13.05], [8.178, 8.204, 6.011], [7.378, 9.056, 13.627], [1.36, 10.481, 8.215], [1.685, 6.778, 5.817], [1.426, 1.739, 10.691], [6.656, 9.191, 9.644], [1.391, 3.747, 16.052], [8.206, 0.493, 6.3], [6.148, 6.028, 7.747], [9.723, 5.44, 10.204], [6.993, 0.261, 7.395], [9.772, 3.907, 10.755], [1.977, 0.421, 13.895], [1.627, 2.932, 8.344], [8.802, 3.104, 6.824], [10.402, 9.989, 10.178], [5.395, 8.51, 7.328], [6.852, 3.969, 9.25], [6.11, 1.458, 9.327], [2.765, 6.463, 10.874], [9.749, 0.4, 6.815], [2.838, 5.842, 6.47], [2.357, 2.605, 9.714], [9.78, 7.05, 12.818], [7.818, 9.806, 14.988], [6.639, 9.308, 8.064], [1.596, 1.596, 6.124], [9.077, 2.787, 11.728], [2.412, 4.269, 6.185], [5.52, 7.781, 11.574], [4.807, 10.329, 10.98], [9.667, 7.594, 5.821], [8.064, 9.692, 5.306], [2.301, 5.586, 9.588], [0.899, 9.18, 9.066], [7.376, 5.182, 8.316], [8.584, 5.863, 9.131], [9.86, 1.417, 12.035], [2.778, 4.118, 10.13], [4.566, 6.624, 22.883], [4.236, 8.373, 24.694], [3.088, 10.123, 24.268], [7.045, 4.874, 24.648], [8.429, 4.843, 20.966], [9.49, 8.376, 24.691], [7.088, 10.127, 22.688], [4.262, 1.73, 17.126], [0.424, 1.374, 23.162], [5.856, 6.665, 19.039], [5.681, 4.873, 23.169], [0.837, 10.397, 18.976], [3.091, 3.123, 24.266], [1.793, 4.879, 24.644], [7.076, 1.008, 17.383], [7.094, 6.618, 22.686], [8.794, 8.535, 17.181], [7.333, 10.112, 20.549], [4.564, 3.124, 22.875], [4.562, 10.126, 22.883], [9.815, 6.627, 22.878], [1.792, 1.374, 24.634], [9.489, 4.879, 24.694], [2.066, 10.108, 20.547], [3.253, 8.46, 20.844], [8.344, 6.624, 24.271], [5.679, 1.376, 23.173], [9.487, 1.369, 24.69], [8.342, 3.125, 24.276], [3.212, 1.392, 20.234], [1.838, 3.128, 22.682], [2.052, 3.188, 20.529], [4.554, 5.0, 19.182], [7.094, 3.124, 22.69], [2.979, 3.635, 18.619], [9.814, 3.128, 22.886], [0.44, 3.17, 19.317], [9.972, 1.333, 19.53], [9.808, 10.124, 22.873], [7.048, 8.373, 24.64], [9.8, 4.886, 19.531], [1.838, 10.121, 22.681], [1.843, 6.623, 22.681], [7.1, 3.156, 20.567], [7.275, 6.612, 20.544], [4.233, 1.378, 24.694], [4.628, 8.295, 19.407], [3.091, 6.623, 24.269], [8.705, 1.781, 15.496], [4.799, 1.222, 18.98], [1.995, 6.659, 20.543], [0.812, 1.337, 21.1], [9.642, 1.819, 17.627], [8.598, 6.469, 18.958], [0.429, 4.878, 23.167], [3.218, 4.875, 20.754], [1.795, 8.376, 24.638], [8.248, 3.519, 18.806], [0.706, 8.436, 20.874], [8.342, 10.123, 24.27], [7.045, 1.378, 24.649], [9.773, 8.164, 18.969], [5.931, 8.333, 21.043], [4.235, 4.869, 24.689], [0.428, 8.377, 23.163], [5.677, 8.375, 23.17], [8.431, 8.339, 20.628], [8.409, 1.485, 20.77], [5.885, 4.893, 20.948], [5.928, 1.345, 20.952], [5.637, 3.115, 19.078], [6.056, 1.173, 14.202], [3.105, 3.179, 16.748], [6.17, 3.982, 13.787], [7.819, 2.682, 17.045], [4.36, 4.899, 16.915], [7.015, 6.002, 15.073], [8.58, 10.268, 16.634], [8.771, 10.189, 19.004], [8.283, 4.651, 14.574], [0.708, 4.902, 21.088], [3.319, 9.792, 18.463], [1.776, 9.931, 17.082], [9.597, 5.883, 13.967], [0.891, 1.569, 14.351], [0.552, 6.472, 19.148], [5.311, 5.055, 15.144], [8.696, 3.498, 13.123], [0.975, 8.393, 17.468], [3.35, 6.714, 18.993], [1.752, 1.566, 16.985], [0.171, 2.236, 15.946], [7.831, 2.244, 10.891], [6.673, 3.828, 16.208], [3.998, 3.468, 14.947], [4.944, 2.276, 13.543], [3.295, 8.256, 12.696], [3.343, 1.185, 13.562], [9.31, 4.034, 16.042], [10.436, 10.492, 16.259]]}, "structure_after_r2SCAN": {"cell_angstrom": [10.5, 10.5, 30.0], "elements": "O Si Si O O Si Si O O Si O O O O O O Si Si O O O O O Si O O O O O Si O O Si Si Si O O O O O Si O Si O O Si O Si O O O O O O Si Si Si O Si O Si O O O O O Si Si Si O O O O O Hf O O O O O Hf O Hf O Hf O O O O Hf O O O O O Hf O Hf Hf O Hf O O Hf Hf O O O O Hf O O Hf O O Hf Hf O Hf Hf O Hf Hf O O O Hf O O O O Hf O Hf O O Hf Hf O O O O O O Ta O Nb O O Nb O Nb O O Nb O O O Nb O O O O Ta O O O Nb O O O O", "tags": "1000100101101101111100110000111110100111001011001001100111001011001001112222122121212212112222211222212112121122122112121111112121122112221111111111111111111111111111111111", "positions_angstrom": [[3.678, 1.74, 9.397], [0.858, 0.258, 6.692], [0.683, 7.931, 6.344], [0.767, 7.976, 7.975], [0.696, 5.74, 9.528], [5.648, 7.048, 6.599], [1.409, 3.101, 6.758], [0.825, 7.632, 12.426], [6.904, 7.275, 5.547], [4.925, 1.404, 10.335], [6.055, 10.17, 18.921], [8.52, 2.298, 8.22], [5.084, 2.506, 11.497], [2.435, 10.067, 15.046], [2.857, 6.079, 8.064], [8.702, 8.236, 13.176], [2.201, 7.86, 11.556], [6.049, 9.359, 11.086], [5.899, 8.596, 13.947], [2.01, 8.721, 10.177], [10.346, 3.455, 6.499], [1.143, 9.414, 5.81], [1.437, 10.347, 12.448], [0.55, 0.567, 11.267], [4.306, 6.373, 5.943], [8.108, 4.556, 6.998], [7.948, 8.412, 7.631], [8.141, 2.042, 5.747], [7.14, 9.922, 12.142], [7.39, 2.469, 9.385], [9.338, 6.401, 11.405], [4.556, 6.424, 13.835], [4.806, 7.805, 13.009], [8.178, 8.204, 6.011], [7.411, 9.167, 13.562], [1.36, 10.481, 8.215], [1.685, 6.778, 5.817], [1.476, 1.747, 10.658], [6.676, 9.223, 9.634], [1.545, 3.922, 15.872], [8.206, 0.493, 6.3], [6.148, 6.028, 7.747], [9.746, 5.457, 10.172], [6.993, 0.261, 7.395], [9.822, 3.906, 10.666], [2.152, 0.544, 13.745], [1.627, 2.932, 8.344], [8.802, 3.104, 6.824], [10.416, 9.975, 10.19], [5.395, 8.51, 7.328], [6.852, 3.969, 9.25], [6.16, 1.453, 9.312], [2.796, 6.502, 10.87], [9.749, 0.4, 6.815], [2.838, 5.842, 6.47], [2.388, 2.636, 9.692], [9.808, 7.149, 12.746], [7.902, 9.93, 14.896], [6.639, 9.308, 8.064], [1.596, 1.596, 6.124], [9.148, 2.815, 11.678], [2.412, 4.269, 6.185], [5.555, 7.873, 11.554], [4.819, 10.41, 10.966], [9.667, 7.594, 5.821], [8.064, 9.692, 5.306], [2.32, 5.618, 9.589], [0.899, 9.18, 9.066], [7.376, 5.182, 8.316], [8.592, 5.868, 9.117], [9.912, 1.439, 11.999], [2.781, 4.147, 10.132], [4.764, 6.832, 22.672], [4.434, 8.581, 24.483], [3.285, 10.332, 24.057], [7.242, 5.082, 24.437], [8.627, 5.037, 20.772], [9.687, 8.585, 24.48], [7.285, 10.335, 22.477], [4.439, 1.909, 16.944], [0.621, 1.582, 22.951], [6.058, 6.86, 18.834], [5.878, 5.081, 22.958], [1.061, 10.652, 18.765], [3.288, 3.331, 24.055], [1.99, 5.087, 24.433], [7.274, 1.181, 17.244], [7.291, 6.826, 22.475], [9.02, 8.676, 16.981], [7.539, 10.302, 20.342], [4.761, 3.332, 22.664], [4.76, 10.334, 22.672], [10.012, 6.835, 22.667], [1.989, 1.582, 24.423], [9.686, 5.087, 24.484], [2.27, 10.313, 20.341], [3.455, 8.662, 20.647], [8.541, 6.832, 24.06], [5.876, 1.584, 22.962], [9.684, 1.578, 24.479], [8.539, 3.333, 24.065], [3.418, 1.598, 20.05], [2.036, 3.336, 22.471], [2.251, 3.388, 20.33], [4.751, 5.198, 18.992], [7.291, 3.332, 22.479], [3.173, 3.823, 18.443], [10.012, 3.336, 22.675], [0.646, 3.364, 19.118], [10.166, 1.537, 19.332], [10.006, 10.332, 22.662], [7.245, 8.582, 24.429], [10.001, 5.07, 19.342], [2.036, 10.329, 22.47], [2.04, 6.831, 22.47], [7.297, 3.348, 20.366], [7.473, 6.804, 20.336], [4.43, 1.586, 24.483], [4.829, 8.492, 19.212], [3.288, 6.831, 24.058], [8.865, 1.873, 15.344], [4.998, 1.415, 18.787], [2.198, 6.86, 20.331], [1.004, 1.538, 20.895], [9.847, 2.02, 17.439], [8.793, 6.642, 18.756], [0.627, 5.086, 22.956], [3.42, 5.078, 20.561], [1.992, 8.584, 24.427], [8.469, 3.672, 18.637], [0.901, 8.649, 20.635], [8.539, 10.331, 24.059], [7.242, 1.586, 24.438], [9.976, 8.317, 18.766], [6.133, 8.529, 20.837], [4.432, 5.078, 24.478], [0.625, 8.586, 22.952], [5.874, 8.583, 22.959], [8.627, 8.529, 20.415], [8.6, 1.664, 20.573], [6.083, 5.091, 20.737], [6.12, 1.549, 20.742], [5.849, 3.313, 18.866], [6.252, 1.361, 14.035], [3.256, 3.344, 16.576], [6.308, 4.16, 13.617], [8.01, 2.843, 16.88], [4.552, 5.066, 16.755], [7.112, 6.192, 14.892], [8.772, 10.422, 16.481], [8.989, 10.369, 18.788], [8.373, 4.781, 14.447], [0.908, 5.104, 20.882], [3.523, 10.0, 18.294], [1.976, 10.118, 16.921], [9.692, 6.024, 13.934], [1.084, 1.722, 14.17], [0.757, 6.643, 18.94], [5.45, 5.222, 15.002], [8.854, 3.587, 13.063], [1.188, 8.585, 17.331], [3.55, 6.912, 18.797], [1.938, 1.75, 16.783], [0.344, 2.396, 15.745], [7.862, 2.28, 10.902], [6.868, 3.99, 16.017], [4.143, 3.627, 14.795], [5.095, 2.433, 13.408], [3.315, 8.362, 12.649], [3.523, 1.291, 13.408], [9.451, 4.144, 15.879], [10.627, 10.663, 16.093]]}, "run_times": ["melt and quench of 2 cells with the learned potential PET-MAD, 64 runs (172 atoms): 2,526 to 6,703 s each on 4 vCPUs (AMD EPYC, Intel Xeon).", "r²SCAN relaxation, 128 runs (172 atoms): 105 to 1,336 s each on 16 vCPUs (AMD EPYC, Intel Xeon).", "HSE06 single point, 4 runs (172 atoms): 536 to 884 s each on 16 vCPUs (AMD EPYC)."]}